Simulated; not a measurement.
{"step": "Ir(acac)(CO)2* + O* → Ir(acac)(CO)* + CO2*", "covered_by": "O*, 14 in the cell, or 7.7 a nm²", "abbreviations": {"acac": "acetylacetonate, C5H7O2"}, "face": "Ir(211)", "about": "Part of a network of reactions for the thermal atomic layer deposition of Ir on itself. The slab was cut from the crystal at rev-vdW-DF2's lattice (a = 3.859 Å), and is 8.5 Å thick, with its lowest 50% of atoms held. It has (111) terraces three atoms wide, between (100) steps. In rev-vdW-DF2's tests of this slab with Cl, CO and an adatom, a finer k-mesh than the energies' moved an energy of adsorption by up to 0.008 eV (0.4%), a wider cell (where the site was the same) by 0.009 eV (0.5%), and more held layers by 0.02 eV (1.2%), where the percentages are of those energies' mean size.", "method": "Plane-wave PAW DFT in our DFT code. rev-vdW-DF2 made the structures and vibrations, from starts that learned potentials proposed, and r²SCAN+rVV10, optB88-vdW and RPBE are single points on those structures. optB88-vdW is close kin to rev-vdW-DF2, so their agreement shows little. RPBE has no dispersion, so it binds large fragments too weakly, to the slab and to each other. A star marks what is adsorbed. Energies are electronic, with no zero-point energy unless they say so. PET-MAD ran with D3 dispersion. The slab is Ir120, with its lowest 60 atoms held, in a cell of 1.82 nm² by 25 Å, with a dipole correction. Its k-mesh is 2×2 shifted for structures and 2×2 shifted for energies, which are extrapolated from a Gaussian smearing of 0.2 eV. Each energy had a search for lower electronic states. rev-vdW-DF2's also tested for a magnet, and the other methods have spin only where it found one. In a bond or a structure the slab's atoms are marked (s) and the layer's (l), and z is from the slab's highest atom under the layer alone. Atoms count as bonded within 1.22 times the sum of their covalent radii plus 0.1 Å, and hollows of different stacking aren't told apart. Wavenumbers are with the slab held still, so by the reduced mass the stretch of a bond to one of its atoms is too low, by up to about half where that atom is much the lighter. The layer is held still too, so the stretch of a heavy atom's bond to one of its light atoms can be several times too low. The layer's copies are spectators, and whatever the equation names is added to them. Every structure has that same count, which stay whole on the slab but are arranged anew, and its energy is taken against the layer alone, as its own search arranged it, which needn't be the lowest way. What is added can squeeze the spectators into the rest of a small cell, which can cost more than on a wide face at this coverage. Only a metal atom that is added, bare or in a complex, may bond to spectators, and not if one of its ligands is their like. Any other bond to one counts as another species, and so as another step. Whether such a layer would form, or last at a process's temperature, isn't tested here. Each reactant and product is at its lowest found, in a cell of its own with the whole layer. But Ir(acac)(CO)2* was sought by landing the free molecule, so a lower form may lie behind a barrier. A path may pass through such a form, and the values still count from the given one.", "the_layer_alone_in_rev-vdW-DF2": {"copies_by_their_bonds": {"O to 2 Ir": 10, "O to 3 Ir": 4}}, "search": "The learned potential PET-MAD began 36 scans and 80 guesses with the bonds half made, tried tops in 96 further arrangements of the spectators, and refined the lowest. DFT tried 2 of its lowest paths, and a lower one may exist. Moves between sites, of the spectators too, are taken to be faster than the step.", "known_errors": ["Against 15 barriers of small molecules on Ru, Rh, Ir and NiAl, derived from measurements (three are those of functionals that match molecular beams, one of them RPBE), the mean absolute error was 0.41 eV (46% of the mean size) in rev-vdW-DF2, 0.50 (55%) in r²SCAN+rVV10, 0.35 (39%) in optB88-vdW and 0.16 (18%) in RPBE. On average rev-vdW-DF2 put the 7 from the gas 0.56 eV (77%) too low, the 5 splittings on the surface 0.29 eV (31%) too low and the 3 recombinations 0.28 eV (22%) too high. In rev-vdW-DF2, 29 differences between them of over 0.2 eV (0.87 on average) were 58% off, and 86% had the right sign. So rev-vdW-DF2 missed our pass mark (0.2 eV and 25%, with differences under 50% off and 85% right in sign). RPBE met it. Trends between faces are barely tested. No measured case had a halogen, a precursor or a large ligand, or was on Mo or a silicide.", "In all 26 whole reactions that were checked against tabulated enthalpies (of metal halides, carbonyls and RuO₄), all four methods put the way from the gaseous precursor to the film too far uphill, by a mean 1.6 to 1.9 eV a molecule (47% to 57% of the mean size). Their spread doesn't show this error, and how it's shared among the steps is unknown.", "That check is of clean faces. Among spectators only two values were checked, water's binding among O on Ru and CO's barrier to burning among O on Rh (with 0.44 of a layer, against the measured 0.5), and the mean absolute error was 0.18 eV (20% of the mean size) in rev-vdW-DF2, 0.33 (37%) in r²SCAN+rVV10, 0.18 (21%) in optB88-vdW and 0.27 (30%) in RPBE. These are too few for a pass.", "A lower arrangement may exist. A fragment that is no step's reactant has seldom had such a start.", "Of 161 random states and tops on covered faces, a search twice as long from another seed found one lower by over 0.1 eV for 29 (18%), by 1.12 eV at most, and only a higher one for 25. It found one for 1 of the 2 that had none.", "In 14 random cases with no spin in the narrower cells, VASP's r²SCAN+rVV10 gave the saddles' heights over their two ends within 0.008 eV of this program's on average (1.0% of their mean size), and 0.04 eV at worst."], "outcome": "On the lowest proposed path DFT couldn't converge this step's saddle, so the barrier is only an estimate, which may be too high or too low. The top is no stationary point: DFT relaxed it with its reacting coordinates held where PET-MAD's path was highest, and with springs on any other bond within the adsorbate that was about to part. ", "in_rev-vdW-DF2": {"apart": {"Ir(acac)(CO)2*": "Ir to 5 Ir; O to 1 Ir; C to 1 Ir (×2)", "O*": "O to 3 Ir"}, "at_the_top": {"bonds_to_the_slab_Å": {"Ir1–Ir(s)": [2.65, 2.72, 2.72, 2.76, 2.79], "O7–Ir(s)": [2.18], "C8–Ir(s)": [2.18], "C16–Ir(s)": [2.0], "O20–Ir(s)": [1.98, 2.12]}, "own_bonds_Å": {"C2–C6": 1.49, "C6–O7": 1.26, "C6–C8": 1.47, "C8–C10": 1.49, "C10–C11": 1.49, "Ir1–O15": 2.11, "C10–O15": 1.26, "Ir1–C16": 2.09, "C16–O17": 1.18, "Ir1–C18": 1.96, "C18–O19": 1.16}, "bader_charge_e": -0.59, "bader_charges_e": {"Ir1": 0.47, "C2": 0.01, "C6": 0.82, "O7": -1.04, "C8": -0.14, "C10": 0.82, "C11": -0.01, "O15": -1.04, "C16": 0.82, "O17": -1.06, "C18": 1.07, "O19": -1.06, "O20": -0.73}, "work_function_eV": {"the_layer_alone": 6.82, "with_it": 5.72}, "wavenumbers_cm-1": "169i 40 67 69 79 89 108 112 117 129 132 154 184 199 208 226 243 260 271 294 304 337 397 403 423 426 456 492 514 589 596 606 638 784 887 937 962 986 1000 1023 1172 1214 1315 1342 1348 1393 1397 1407 1411 1505 1524 1809 1952 2920 2933 2983 2986 2987 3058 3061", "to_the_nearest_spectators_Å": ["H14–O(l) 2.11", "H4–O(l) 2.71", "O7–O(l) 2.93"]}}, "notes": ["Some of the clean face's values are from a cell of another width.", "The clean face's top is no saddle."], "doubts": ["Some of these results are doubtful; see the notes after them."], "notes_on_the_results": {"doubts": ["In rev-vdW-DF2 3 of 7 starts of Ir(acac)(CO)2* didn't stay as they were. The lowest of those became Ir(acac)(CO)* + CO*, 1.26 eV below the given state, which may be short-lived.", "On PET-MAD 10 of 56 starts of Ir(acac)(CO)2* broke up, so it may split where it reaches the slab, as most of those starts put it in a ready hole in the layer. Its state is only the lowest that stayed whole."]}, "run_times": ["a search for a fragment's layers with the learned potential PET-MAD (158 atoms): 4,424 s on 16 vCPUs (AMD EPYC).", "anneals by molecular dynamics, and relaxations with a learned potential, and not DFT (134 atoms): 85 s on one shared H100.", "relaxations with a learned potential, and not DFT (134 atoms): 1 s on one shared H100.", "rev-vdW-DF2 relaxation of a slab in our DFT code, 4 runs (134 atoms): 183 to 268 s each on 16 vCPUs (AMD EPYC, Intel Xeon).", "rev-vdW-DF2 single point on a slab in our DFT code, with a search for lower electronic states, 3 runs (134 to 154 atoms): 117 to 843 s each on 16 vCPUs (AMD EPYC, Intel Xeon).", "a search for a fragment's poses with the learned potential PET-MAD (139 atoms): 2,344 s on 16 vCPUs (Intel Xeon).", "a search for a step's saddles with the learned potential PET-MAD, 2 runs (140 to 154 atoms): 10,838 to 11,618 s each on 16 vCPUs (Intel Xeon).", "a search for a fragment's poses among spectators with the learned potential PET-MAD (153 atoms): 2,388 s on 16 vCPUs (AMD EPYC).", "rev-vdW-DF2 search for a saddle and its ends in our DFT code, with the learned potential PET-MAD choosing the steps (154 atoms): 13,000 s on 16 vCPUs (Intel Xeon).", "r²SCAN+rVV10 single point on a slab in our DFT code, with a search for lower electronic states, 2 runs (134 to 154 atoms): 345 to 521 s each on 16 vCPUs (AMD EPYC, Intel Xeon).", "optB88-vdW single point on a slab in our DFT code, with a search for lower electronic states, 2 runs (134 to 154 atoms): 153 to 157 s each on 16 vCPUs (Intel Xeon).", "RPBE single point on a slab in our DFT code, with a search for lower electronic states, 2 runs (134 to 154 atoms): 79 to 170 s each on 16 vCPUs (AMD EPYC, Intel Xeon).", "rev-vdW-DF2 force constants of an adsorbate by finite differences in our DFT code, 4 runs (154 atoms): 1,248 to 2,202 s each on 16 vCPUs (AMD EPYC, Intel Xeon)."]}